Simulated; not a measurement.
{"formula": "KCuSbBr6", "space_group": "C2", "property": "band gap", "method": {"name": "HSE06, without phonons or spin–orbit coupling, but for the values that name the coupling", "program": "dft", "known_error": "In our tests on 44 magnetic insulators of 3d metals, HSE06 missed the measured gap, mostly an edge of absorption, by 0.7 eV on average, and was usually too wide."}, "notes": ["Whether the gap is direct is judged in the zone of the magnetic cell, which is twice as large as the crystal's primitive cell and folds its bands.", "That is with the moments along c, and is only an estimate, since a magnet's band edges may be other states in the two methods.", "The remaining notes are on the crystal's structure and ground state.", "r²SCAN binds monovalent Cu in halides too weakly against divalent Cu and the metal, by 0.3 to 0.5 eV for each Cu atom in our tests against measurement. So it makes the real CuCl, CuBr and CuI unstable, and halides with less Cu too stable.", "r²SCAN+rVV10 can choose the wrong magnetic order, or give one to a crystal that really has none."], "caution": "The crystal's structure or ground state is in some doubt; see the notes after the results.", "values": {"band_gap_eV": 1.37, "gap_type": "indirect", "least_direct_gap_eV": 1.48, "band_gap_with_spin_orbit_eV": 1.34, "sizes_of_the_largest_moments_within_atomic_spheres_μB": {"Cu": 0.59}}, "structure": {"cell": {"a": 7.323, "b": 11.773, "c": 6.864, "beta": 95.63}, "sites": [["K", "2a", 0, 0, 0], ["Cu", "2b", 0, 0.3161, 0.5], ["Sb", "2b", 0, 0.6594, 0.5], ["Br", "4c", 0.1183, 0.4594, 0.7357], ["Br", "4c", 0.183, 0.8011, 0.7544], ["Br", "4c", 0.1757, 0.1696, 0.6948]], "relaxed_in": "r²SCAN+rVV10", "starting_structure": "a calculated one from the Alexandria database"}, "ground_state": {"method": "r²SCAN+rVV10", "program": "dft", "energy_above_hull_meV_per_atom": 60, "band_gap_eV": 0.45, "band_gap_with_spin_orbit_eV": 0.42, "magnetic_order": "antiferromagnetic", "kind_of_order_is_decided_in_this_method": false}, "notes_on_the_results": {"notes": ["The gap with spin–orbit coupling is HSE06's, less the 0.03 eV that the coupling takes from the gap in r²SCAN+rVV10 on this structure.", "The remaining notes are on the crystal's structure and ground state.", "The magnetic order is undecided, since the lowest states are too close to rank with confidence.", "The gap depends on the order: in r²SCAN+rVV10 and on the same k-points, another state, with a net moment of 1.0 μB per formula unit, has a gap that is 0.12 eV narrower."]}, "run_times": {"this_property": ["HSE06 single point with band energies (18 atoms, 12 k-points, bands at 7 k-points, spin-polarised): 44 s on 16 vCPUs (AMD EPYC)."]}}